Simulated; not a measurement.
{"formula": "Ge2TeSe", "space_group": "R-3m", "property": "Seebeck coefficient against doping and temperature", "of": {"carriers": "electrons"}, "method": {"name": "Boltzmann equation at a constant relaxation time, on HSE06's bands with spin–orbit coupling", "program": "The DFT code and BoltzTraP2 26.3.1", "known_error": "In our tests on 16 doped crystals with gaps under 1 eV in r²SCAN, it missed 66 measured coefficients by 20 μV/K in the median, and nine in ten by under 70. Our tests had bands that were fitted to HSE06's levels at fewer k-points."}, "notes": ["The undoped values hang on the gap, and the coefficient above all on the assumption that electrons and holes have the same relaxation time. At 300 K they hold only for a perfect crystal, since a real one's defects can outnumber so few carriers.", "Each mass is that of one parabolic band with as many electrons and the same conductivity or Seebeck coefficient. Those are of the electrons alone, and count the undoped crystal's own among them.", "The values without an axis are for grains of all orientations side by side.", "While one sign of carrier conducts, the coefficient depends on how the relaxation time changes with energy, and not on its length. The second set of values has scattering in proportion to the density of states, which in doped crystals missed measurements by more, nearly always falling short, and sometimes had the wrong sign.", "Doping only moves the Fermi level in the static crystal's bands, which is crude at 10²¹ per cm³. Phonon drag and polarons are left out, and whether the crystal can be so doped or so heated isn't calculated.", "The remaining notes are on the crystal's structure and ground state.", "The ground state's two gaps alone don't show whether spin–orbit coupling has inverted the bands.", "With spin–orbit coupling a gap in r²SCAN is usually too narrow, unless the bands are inverted, so it needn't be nearer the real one than the gap without."], "caution": "The crystal's structure or ground state is in some doubt; see the notes after the results.", "values": {"net_doping_per_cm3": [1e+18, 1e+19, 1e+20, 1e+21], "seebeck_coefficient_microvolt_per_K": {"300 K": [-405, -238, -142, -82], "600 K": [-520, -433, -270, -148], "900 K": [-4, -429, -355, -195]}, "seebeck_coefficient_with_scattering_by_density_of_states_microvolt_per_K": {"300 K": [-257, -96, -32, -23], "600 K": [-34, -226, -94, -52], "900 K": [259, 86, -156, -84]}, "seebeck_coefficient_by_axis_microvolt_per_K": {"a": {"300 K": [-405, -239, -143, -81], "600 K": [-531, -433, -268, -145], "900 K": [-27, -435, -352, -191]}, "c": {"300 K": [-406, -235, -140, -87], "600 K": [-495, -434, -273, -155], "900 K": [45, -413, -363, -204]}}, "conductivity_over_relaxation_time_1e18_per_ohm_m_s": {"300 K": [0.21, 1.9, 15, 150], "600 K": [0.18, 1.6, 15, 150], "900 K": [1.1, 1.8, 15, 140]}, "conductivity_over_relaxation_time_by_axis_1e18_per_ohm_m_s": {"a": {"300 K": [0.23, 2.1, 17, 160], "600 K": [0.2, 1.7, 17, 160], "900 K": [1.1, 1.9, 16, 150]}, "c": {"300 K": [0.18, 1.6, 13, 120], "600 K": [0.15, 1.3, 13, 120], "900 K": [1.0, 1.5, 13, 120]}}, "undoped_seebeck_coefficient_microvolt_per_K": {"300 K": 376, "600 K": 176, "900 K": 83}, "undoped_seebeck_coefficient_with_scattering_by_density_of_states_microvolt_per_K": {"300 K": 658, "600 K": 378, "900 K": 256}, "undoped_seebeck_coefficient_by_axis_microvolt_per_K": {"a": {"300 K": 320, "600 K": 148, "900 K": 62}, "c": {"300 K": 480, "600 K": 233, "900 K": 126}}, "undoped_conductivity_over_relaxation_time_1e18_per_ohm_m_s": {"300 K": 0.00038, "600 K": 0.11, "900 K": 1.1}, "undoped_conductivity_over_relaxation_time_by_axis_1e18_per_ohm_m_s": {"a": {"300 K": 0.00037, "600 K": 0.11, "900 K": 1.1}, "c": {"300 K": 0.0004, "600 K": 0.11, "900 K": 1.1}}, "undoped_carriers_of_each_sign_per_cm3": {"300 K": 480000000000000.0, "600 K": 1.8e+17, "900 K": 2.4e+18}, "fermi_level_above_the_conduction_band_bottom_eV": {"300 K": [-0.04, 0.03, 0.12, 0.28], "600 K": [-0.18, -0.06, 0.07, 0.26], "900 K": [-0.28, -0.18, 0.0, 0.22]}, "conductivity_mass_in_electron_masses": {"300 K": [0.13, 0.15, 0.18, 0.19], "600 K": [0.17, 0.18, 0.18, 0.19], "900 K": [0.19, 0.19, 0.19, 0.2]}, "seebeck_mass_in_electron_masses": {"300 K": [0.5, 0.62, 1.2, 2.9], "600 K": [1.4, 1.5, 1.8, 3.0], "900 K": [null, 2.3, 2.5, 3.1]}, "highest_power_factor_over_relaxation_time_1e10_W_per_m_K2_s": {"300 K": 100, "600 K": 320, "900 K": 540}, "doping_at_that_power_factor_per_cm3": {"300 K": 1e+21, "600 K": 1e+21, "900 K": 1e+21}, "seebeck_coefficient_at_that_power_factor_microvolt_per_K": {"300 K": -82, "600 K": -148, "900 K": -195}, "with_a_coefficient_of_at_least_100_microvolt_per_K": {"highest_power_factor_over_relaxation_time_1e10_W_per_m_K2_s": {"300 K": 67}, "doping_at_that_power_factor_per_cm3": {"300 K": 4e+20}, "seebeck_coefficient_at_that_power_factor_microvolt_per_K": {"300 K": -101}}, "gap_of_these_bands_eV": 0.44}, "structure": {"cell": {"a": 4.108, "c": 20.02}, "sites": [["Ge", "6c", 0, 0, 0.2447], ["Te", "3a", 0, 0, 0], ["Se", "3b", 0, 0, 0.5]], "relaxed_in": "r²SCAN", "starting_structure": "a calculated one from the Materials Project"}, "ground_state": {"method": "r²SCAN", "program": "dft", "energy_above_hull_meV_per_atom": 97, "magnetic_order": "none"}, "notes_on_the_results": {"notes": ["HSE06's levels were calculated at every k-point. A rough fit to them, from r²SCAN's bands, served only to choose the first of those k-points.", "The bands have a gap of 0.44 eV, against a gap of 0.15 eV in r²SCAN with spin–orbit coupling.", "Within 0.3 eV of their bottom, the conduction bands have minima at Γ (one valley), at the zone-boundary point k = (0, 0.5, 1) (3 valleys, 0.01 eV higher), at the zone-boundary point k = (0, 0.5, 1) (3 valleys, 0.20 eV higher), at Γ (one valley, shared by 2 bands, 0.21 eV higher) and further off at other points. Here k is in the reciprocal axes of the conventional cell. Valleys with a barrier of under 15 meV between them count as one. Where two bands cross, the interpolation can make the crossing look like a valley.", "The sums count the calculated bands' states within 1.2 eV of the band edges, with BoltzTraP2's limit on the Fermi function's argument (fd._FD_XMAX) set to 60. For the second set, our script finds the mean squared velocity at each energy in bins of 0.005 meV, on up to eight randomly shifted k-meshes.", "BoltzTraP2 interpolated the bands from 781 k-points that symmetry leaves distinct, and misses further points near the edges by about 4 meV. As a check, the sums were repeated with those further points in the interpolation, with other random shifts. That changes the given tables of Seebeck coefficients and conductivities by 2% or less, with a coefficient's size taken as at least 86 μV/K and at most 500. A Seebeck mass is also null where the coefficient is under 10 μV/K in size.", "The undoped crystal's own electrons and holes change the coefficient by 10 μV/K or more up to 10¹⁸ per cm³ at 600 K and up to 10¹⁹ at 900 K, and the second set's often at heavier doping and lower temperature too. Those values hang on the gap, and on giving electrons and holes the same relaxation time.", "The highest power factor is sought among the dopings of 10¹⁷ to 10²¹ per cm³ that give the coefficient the carriers' own sign, and leave the Fermi level within 0.5 eV of the gap. At 300, 600 and 900 K it is still rising at one of those limits. At 300 K its coefficient is under 100 μV/K in size, so the carriers' own conduction of heat would leave a poor thermoelectric.", "The remaining notes are on the crystal's structure and ground state.", "In r²SCAN, a gap as narrow as this crystal's is often half the real one, or less."]}, "run_times": {"this_property": ["r²SCAN+SOC single point with band energies, 4 runs (4 atoms, 196 k-points): from 11 s (bands at 10 k-points) to 18 s (bands at 58 k-points) on 4 vCPUs (AMD EPYC), summing to 53 s.", "r²SCAN+SOC single point with band energies, 6 runs (4 atoms, 196 k-points): from 8 s (bands at 134 k-points) to 13 s (bands at 133 k-points) on 16 vCPUs (AMD EPYC), summing to 63 s.", "Gaussian-process model of a hybrid's correction to the bands, 4 runs: 2 s each on 4 vCPUs (Intel Xeon), summing to 8 s.", "HSE06+SOC single point with band energies, 8 runs (4 atoms, 64 k-points, light settings): from 40 s (bands at 20 k-points) to 12 min (bands at 275 k-points) on 16 vCPUs, summing to 27 min.", "BoltzTraP2, band interpolation and Boltzmann transport, 2 runs (4 atoms, 5 bands): 36 s (781 irreducible k-points) and 37 s (809 irreducible k-points) on 4 vCPUs (AMD EPYC).", "BoltzTraP2, band interpolation and search for valleys (4 atoms, 5 bands, 781 irreducible k-points): 30 s on 4 vCPUs (AMD EPYC).", "Together these used 7.6 vCPU-hours."]}}